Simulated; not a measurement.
{"formula": "BaMoO4", "space_group": "I4_1/amd", "property": "quasiparticle band gap", "method": {"name": "G₀W₀ from r²SCAN, without phonons or spin–orbit coupling, but for the values that name the coupling", "program": "dft", "known_error": "In our tests on 47 oxides of early transition metals, G₀W₀ from r²SCAN was nearly always too wide: by 0.3 eV on average against ten band gaps, and by 1.2 against 37 edges of absorption. With Ti, V or Cr that is probably partly because our basis is incomplete."}, "notes": ["For the gap with spin–orbit coupling, each band edge is moved as the coupling moves it in r²SCAN.", "Excitons absorb light below this gap: by some tens of meV in a covalent semiconductor, by up to several tenths of an eV in an oxide, and by 1 to 4 eV where molecular ions or separate groups, such as NO₂⁻ or VO₄³⁻, hold them.", "The DFT code gives the quasiparticle levels, and our own scripts extrapolate them in plane waves and k-points and interpolate them onto a denser mesh of k-points.", "Coordinates of k are in the reciprocal axes of the conventional cell."], "caution": "Some of these results are doubtful; see the notes after them.", "values": {"band_gap_eV": 6.62, "gap_type": "indirect, but nearly direct", "valence_top_at": "zone-boundary point k = (0.5, 0, 0.5)", "conduction_bottom_at": "Γ", "least_direct_gap_eV": 6.67, "least_direct_gap_at": "Γ", "numerical_error_eV": 0.07, "quasiparticle_weight_at_valence_top": 0.76, "quasiparticle_weight_at_conduction_bottom": 0.82, "gap_between_the_same_states_in_r²SCAN_eV": 4.36, "gap_between_the_same_states_with_bare_exchange_eV": 14.3, "band_gap_with_spin_orbit_eV": 6.62, "least_direct_gap_with_spin_orbit_eV": 6.67}, "measured": ["Measured on BaMoO4 (I41/a): band gap 4.43 eV (Urbach fit of absorption edge).", "Measured on BaMoO4 (scheelite, I41/a): optical gap 4.47 eV (powder, ball-milled 30 min at 850 rpm, crystallite size 27 nm, UV-Vis absorption).", "Measured on BaMoO4 (scheelite, I41/a): optical gap 4.5 eV (powder, ball-milled 5 h at 500 rpm, crystallite size 24 nm, UV-Vis absorption).", "Measured on BaMoO4 (scheelite, I41/a): optical gap 4.3 eV (powder, solid-state synthesis at 900 C, crystallite size 154 nm, UV-Vis absorption)."], "structure": {"origin_choice": 2, "cell": {"a": 8.018, "c": 7.14}, "sites": [["Ba", "4a", 0, 0.75, 0.125], ["Mo", "4b", 0, 0.25, 0.375], ["O", "16h", 0, 0.076, 0.2227]], "relaxed_in": "r²SCAN", "starting_structure": "a calculated one from the Open Quantum Materials Database"}, "ground_state": {"method": "r²SCAN", "program": "dft", "energy_above_hull_meV_per_atom": 35, "band_gap_eV": 4.36, "magnetic_order": "none"}, "notes_on_the_results": {"notes": ["Other k-points, in another valley or along a flat band, lie so near an edge in energy that whether the gap is direct is too close to tell. Taken at face value, the valence band is 0.01 eV lower at a point near k = (0.17, 0, 0.5) than at the zone-boundary point k = (0.5, 0, 0.5).", "On 32 k-points, with the screening and the empty bands cut off at 100 eV, G₀W₀'s gap is an unconverged 6.44 eV. Extrapolating the mesh, from 16 and 32 points, changes that by 0.00 eV. Extrapolating the basis, by runs with harder PAW files and cutoffs of up to 260 eV on a coarser mesh, and by a remainder that is fitted to higher cutoffs in small cells, changes it by +0.19 eV. The numerical error is about ±0.07 eV, mostly from the basis.", "Spin–orbit coupling changes r²SCAN's gap by under 0.02 eV.", "The remaining notes are on the crystal's structure and ground state.", "The crystal lies 35 meV per atom above another structure of this formula, a measured one (COD 2300459) in space group I4_1/a."]}, "run_times": {"this_property": ["G₀W₀@r²SCAN quasiparticle energies with their ground state, 5 runs (12 atoms): from 18 s (3 k-points, 569 bands, 100 eV screening cutoff) to 2.1 min (32 k-points, 569 bands, 100 eV screening cutoff) on 4 vCPUs (Intel Xeon), summing to 4.8 min.", "G₀W₀@r²SCAN quasiparticle energies with their ground state (12 atoms, 3 k-points, 2,233 bands, 260 eV screening cutoff): 53 s on 16 vCPUs (Intel Xeon).", "r²SCAN single point with band energies, 2 runs (12 atoms, 45 k-points): 9 s (bands at 5 k-points) and 10 s (bands at 1 k-point) on 4 vCPUs (Intel Xeon).", "r²SCAN+SOC single point with band energies (12 atoms, 45 k-points, with a search for the band edges over many further k-points): 29 s on 16 vCPUs (Intel Xeon).", "Together these used 42 vCPU-minutes."]}}